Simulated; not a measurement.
{"formula": "Mg2Mn3VS8", "space_group": "C2/m", "property": "band gap", "method": {"name": "HSE06, without phonons or spin–orbit coupling", "program": "dft", "known_error": "In our tests on 44 magnetic insulators of 3d metals, HSE06 missed the measured gap, mostly an edge of absorption, by 0.7 eV on average, and was usually too wide."}, "notes": ["The least direct gap is taken within one spin.", "HSE06's band edges were sought on its k-mesh, at points where the ground state's bands lie at or near their edges, and where its own levels pointed to a narrower gap. So a place that symmetry doesn't fix is usually taken from those bands, and is only rough.", "HSE06 can open a false gap in a magnetic chalcogenide, pnictide or intermetallic compound of V, Cr, Fe, Co or Ni that is really a metal, or make a real gap far too wide: in one of our tests three times the measured one.", "Coordinates of k are in the reciprocal axes of the conventional cell.", "The remaining notes are on the crystal's structure and ground state.", "r²SCAN can choose the wrong magnetic order, or give one to a crystal that really has none."], "caution": "The crystal's structure or ground state is in some doubt; see the notes after the results.", "values": {"band_gap_eV": 0.75, "gap_type": "indirect", "valence_top_at": "near k = (0.11, 0.01, −0.28)", "conduction_bottom_at": "near k = (0.01, 0.46, 0.5)", "least_direct_gap_eV": 0.96, "least_direct_gap_at": "near k = (0.05, 0.43, −0.5)"}, "structure": {"cell": {"a": 13.082, "b": 7.029, "c": 6.986, "beta": 122.07}, "sites": [["Mg", "4i", 0.3711, 0, 0.1139], ["Mn", "2a", 0, 0, 0], ["Mn", "4f", 0.25, 0.25, 0.5], ["V", "2c", 0, 0, 0.5], ["S", "4i", 0.2237, 0, 0.7061], ["S", "4i", 0.2413, 0, 0.2664], ["S", "8j", 0.0093, 0.2322, 0.253]], "relaxed_in": "r²SCAN", "starting_structure": "a calculated one from the Materials Project"}, "ground_state": {"method": "r²SCAN", "program": "dft", "energy_above_hull_meV_per_atom": 54, "band_gap_eV": 0.09, "magnetic_order": "ferrimagnetic"}, "notes_on_the_results": {"notes": ["Both edges belong to the majority spin.", "The remaining notes are on the crystal's structure and ground state.", "The crystal's relaxation began in space group R-3m with 14 atoms in the primitive cell, and didn't keep that symmetry.", "Against the structure on which the magnetic orders were first compared, the lowest one's relaxation strains the crystal by up to 7.6% and shifts atoms by up to 0.14 Å.", "Calculated moments can open a gap as narrow as this crystal's in one that is really a metal, as r²SCAN's do in TaSe₂, though a real gap may also be wider."]}, "run_times": {"this_property": ["HSE06 single point with band energies, 5 runs (14 atoms, 3×3×3 k-mesh, spin-polarised): from 46 s (bands at 9 k-points) to 56 s (bands at 15 k-points) on 16 vCPUs (AMD EPYC), summing to 4.3 min.", "PBEsol+U single point, 2 runs (14 atoms, 12 k-points, spin-polarised): 8 to 9 s each on 4 vCPUs (AMD EPYC).", "PBEsol+U search for the lowest filling of the orbitals (14 atoms, 12 k-points, spin-polarised, light settings): 35 s on 4 vCPUs (AMD EPYC).", "Together these used 72 vCPU-minutes."]}}